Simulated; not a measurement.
{"formula": "Sr3Zn4Ga2", "space_group": "C2/m", "property": "electric field gradients and quadrupole couplings", "method": {"name": "r²SCAN", "program": "dft", "known_error": "In our tests on 74 crystals, none a known magnet or with a U, 83 quadrupole couplings lay typically 10% from the measured ones, but small ones can be far off, and in four salts with nearly degenerate d orbitals Fe's Mössbauer splittings were mostly 1.6 to 3 times too large."}, "notes": ["The gradients are for atoms at rest. Vzz is the tensor's principal value of largest size. A coupling is the size of eQVzz/h, for the isotope's tabulated quadrupole moment Q (Stone, IAEA, INDC(NDS)-0833, 2021). A site's number counts its element's sites in the structure's order.", "The gradients are those of the magnetic state, whose order, uneven filling of the orbitals or slight distortion can give a site a gradient or an asymmetry that the structure's symmetry forbids. Where it makes a site's atoms differ, the largest is given. An NQR line leaves out the hyperfine field of that order, which would split it."], "caution": "Some of these results are doubtful; see the notes after them.", "values": {"sites": {"Sr1": {"Vzz_1e21_V_per_m2": -4.54, "asymmetry": 0.94, "isotope": "87Sr", "quadrupole_coupling_size_MHz": 33.5, "highest_NQR_line_MHz": 5.16}, "Sr2": {"Vzz_1e21_V_per_m2": 3.54, "asymmetry": 0.57, "isotope": "87Sr", "quadrupole_coupling_size_MHz": 26.1, "highest_NQR_line_MHz": 4.24}, "Zn1": {"Vzz_1e21_V_per_m2": 3.64, "asymmetry": 0.14, "isotope": "67Zn", "quadrupole_coupling_size_MHz": 10.7, "highest_NQR_line_MHz": 3.21}, "Zn2": {"Vzz_1e21_V_per_m2": 4.26, "asymmetry": 0.14, "isotope": "67Zn", "quadrupole_coupling_size_MHz": 12.6, "highest_NQR_line_MHz": 3.75}, "Ga": {"Vzz_1e21_V_per_m2": 3.54, "asymmetry": 0.26, "Vzz_axis": "at 87° to its shortest bond (to Zn)", "isotope": "69Ga", "quadrupole_coupling_size_MHz": 14.6, "highest_NQR_line_MHz": 7.39}}}, "structure": {"cell": {"a": 11.382, "b": 4.437, "c": 8.993, "beta": 106.85}, "sites": [["Sr", "2a", 0, 0, 0], ["Sr", "4i", 0.3807, 0, 0.6256], ["Zn", "4i", 0.0881, 0, 0.6394], ["Zn", "4i", 0.2721, 0, 0.9266], ["Ga", "4i", 0.3076, 0, 0.2327]], "relaxed_in": "r²SCAN", "starting_structure": "a calculated one from the Alexandria database"}, "ground_state": {"method": "r²SCAN", "program": "dft", "energy_above_hull_meV_per_atom": 56, "magnetic_order": "ferromagnetic", "kind_of_order_is_decided_in_this_method": false}, "notes_on_the_results": {"notes": ["By Löwdin's projections, Ga's p orbital along the axis of Vzz holds 1.02 electrons, and the two across it 1.07 each on average. These counts move charge from anions to cations, so they compare only between sites with like neighbours, and to about 0.03 electron. In our tests an imbalance of under 0.2 electron followed the gradient poorly.", "At Sr1, Sr2, Zn1 and Zn2, a coarser mesh of k-points may change the gradient by up to a quarter, or by 0.04 × 10²¹ V/m² where it is small.", "Where the asymmetry is near 1, Vzz's sign and axis say little.", "The remaining notes are on the crystal's structure and ground state.", "Another structure of this formula, one from Alexandria in space group C2/m too but with its atoms arranged differently, lies 49 meV per atom below the crystal.", "The magnetic order is undecided, since no order with opposed spins was tried. DFT often gives a metal weak moments that the real one lacks, so this one's may not be real."]}, "run_times": {"this_property": ["r²SCAN single point with electric field gradients, 2 runs (9 atoms, spin-polarised): 2.6 min (972 k-points) and 4.0 min (1,920 k-points) on 16 vCPUs (Intel Xeon).", "r²SCAN single point (9 atoms, 480 k-points, spin-polarised): 46 s on 16 vCPUs (Intel Xeon).", "Together these used 2.0 vCPU-hours."]}}